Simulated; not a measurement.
{"formula": "CuBe2GaTe4", "space_group": "I-42m", "property": "electric field gradients and quadrupole couplings", "method": {"name": "r²SCAN+rVV10", "program": "dft", "known_error": "In our tests on 74 crystals, 83 quadrupole couplings of various elements lay typically 10% from the measured ones, and within 25% four times in five, though small ones can be far off."}, "notes": ["The gradients are for atoms at rest. Vzz is the tensor's principal value of largest size. A coupling is the size of eQVzz/h, for the isotope's tabulated quadrupole moment Q (Stone, IAEA, INDC(NDS)-0833, 2021).", "Spin–orbit coupling is left out, which can move the gradients at and beside Te. In our tests it moved some heavy elements' by next to nothing, and Bi's in Bi₂Se₃ by over half.", "The remaining notes are on the crystal's structure and ground state.", "r²SCAN+rVV10 puts Cu's and Ag's filled d levels too high, so such a compound's gap is typically 0.6 to 1.1 eV too narrow, and can close.", "With spin–orbit coupling a gap in r²SCAN+rVV10 is usually too narrow, so it needn't be nearer the real one than the gap without."], "structure": {"cell": {"a": 5.816, "c": 11.635}, "sites": [["Cu", "2a", 0, 0, 0], ["Be", "4d", 0, 0.5, 0.25], ["Ga", "2b", 0, 0, 0.5], ["Te", "8i", 0.2443, 0.2443, 0.1332]], "relaxed_in": "r²SCAN+rVV10", "starting_structure": "a calculated one, made by putting other elements into a structure from the Materials Project or the Crystallography Open Database and relaxing it with the learned potential PET-OMat"}, "values": {"sites": {"Cu": {"Vzz_1e21_V_per_m2": -0.169, "asymmetry": 0.0, "Vzz_axis": "along c", "isotope": "63Cu", "quadrupole_coupling_size_MHz": 0.898, "highest_NQR_line_MHz": 0.449}, "Be": {"Vzz_1e21_V_per_m2": 0.062, "asymmetry": 0.0, "isotope": "9Be", "quadrupole_coupling_size_MHz": 0.079, "highest_NQR_line_MHz": 0.039}, "Ga": {"Vzz_1e21_V_per_m2": -1.31, "asymmetry": 0.0, "isotope": "69Ga", "quadrupole_coupling_size_MHz": 5.4, "highest_NQR_line_MHz": 2.7}, "Te": {"Vzz_1e21_V_per_m2": 21.0, "asymmetry": 0.71}}}, "ground_state": {"method": "r²SCAN+rVV10", "program": "dft", "energy_above_hull_meV_per_atom": 18, "magnetic_order": "none"}, "notes_on_the_results": {"notes": ["By Löwdin's projections, Cu's d orbitals hold 9.85 electrons, and dxy + dx²−y² − (dxz + dyz)/2 − dz² is +0.01, with z along the axis of Vzz. These counts move charge from anions to cations, so they compare only between sites with like neighbours, and to about 0.03 electron. A positive imbalance makes Vzz more positive, but uneven p orbitals, which aren't counted, often outweigh it."]}, "run_times": {"this_property": ["r²SCAN+rVV10 single point with electric field gradients (8 atoms, 200 k-points): 11 s on 4 vCPUs (AMD EPYC).", "r²SCAN+rVV10 single point (8 atoms, 200 k-points): 18 s on 4 vCPUs (AMD EPYC).", "Together these used 1.9 vCPU-minutes."]}}